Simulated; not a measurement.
{"fragment": "Rh(cyclo[C(CHCH3)CHCHCHCH])(chd)", "formula": "RhC13H16", "abbreviations": {"chd": "1,3-cyclohexadiene, C6H8"}, "face": "Rh(111)", "about": "Part of a network of reactions for the thermal atomic layer deposition of Rh on itself. The slab was cut from the crystal at rev-vdW-DF2's lattice (a = 3.811 Å), and is 6.6 Å thick, with its lowest 50% of atoms held. In rev-vdW-DF2's tests of this slab with Cl, CO and an adatom, a finer k-mesh than the energies' moved an energy of adsorption by up to 0.01 eV (0.6%), a wider cell (where the site was the same) by 0.04 eV (2.1%), and more held layers by 0.06 eV (3.0%), where the percentages are of those energies' mean size. The clean slab has no moment in rev-vdW-DF2, but r²SCAN+rVV10 has a magnetic state that is 3 meV an atom lower, which isn't used.", "method": "Plane-wave PAW DFT. rev-vdW-DF2 made the structures and vibrations, from starts that learned potentials proposed, and r²SCAN+rVV10, optB88-vdW and RPBE are single points on those structures. optB88-vdW is close kin to rev-vdW-DF2, so their agreement shows little, and RPBE has no dispersion, so it binds large fragments too weakly. A star marks what is adsorbed. Each fragment is alone in its cell on a clean face, where a film that grows is crowded and rough. Energies are electronic, with no zero-point energy unless they say so. The slab is Rh100, with its lowest 50 atoms held, in a cell of 1.57 nm² by 25 Å, with a dipole correction. Its k-mesh is 2×2 shifted for structures and 3×3 for energies, which are extrapolated from a Gaussian smearing of 0.2 eV. Each energy had a search for lower electronic states. rev-vdW-DF2's also tested for a magnet, and the other methods have spin only where it found one. Free molecules and solids were relaxed in rev-vdW-DF2 too, in cells and meshes of their own, and each method has one cutoff for them and the slab. Atoms count as bonded within 1.22 times the sum of their covalent radii plus 0.1 Å, and hollows of different stacking aren't told apart. Wavenumbers are with the slab held still, so by the reduced mass the stretch of a bond to one of its atoms is too low, by up to about half where that atom is much the lighter.", "search": "The learned potential PET-MAD relaxed 112 starts, which were made by docking it at random sites. It then tried 96 changes to the lowest. Another learned potential relaxed 144 more starts. DFT relaxed 5 of the proposed structures. Its state came from none of those searches' starts, but from a second search or a saddle's descent.", "known_errors": ["Against 9 binding energies of H, O and small molecules on Ru, Rh and Ir, derived from measurements, the mean absolute error was 0.33 eV (29% of the mean size) in rev-vdW-DF2, 0.49 (43%) in r²SCAN+rVV10, 0.33 (29%) in optB88-vdW and 0.29 (25%) in RPBE. In rev-vdW-DF2, all of them were too strong. RPBE's error is mostly that of NH₃ and two alkanes, which it binds too weakly or not at all. In rev-vdW-DF2, 7 differences between them of over 0.2 eV (0.61 on average) were 25% off, and 100% had the right sign. So rev-vdW-DF2 missed our pass mark (0.2 eV and 25%, with differences under 50% off and 85% right in sign). Trends between faces are barely tested. No measured case had a halogen, a precursor or a large ligand, or was on Mo or a compound.", "In all 26 whole reactions that were checked against tabulated enthalpies (of metal halides, carbonyls and RuO₄), all four methods put the way from the gaseous precursor to the film too far uphill, by a mean 1.6 to 1.9 eV a molecule (47% to 57% of the mean size). Their spread doesn't show this error, and how it's shared among the steps is unknown.", "A random 75 early fragments were searched again, about three times as hard and from another seed. In rev-vdW-DF2 that found a state over 0.1 eV lower (3% of a mean formation energy) in 6 of them, by at most 0.8 eV. The larger ones among them had had about 50 to 65 starts on PET-MAD, where later ones have 112."], "first_starts_that_became_something_else_on_PET-MAD": {"Rh(cyclo[C(CHCH3)CHCHCHCH])(cyclo[CCHCH2CH2CHCH])* + H*": 2, "RhH(cyclo[C(CHCH3)CHCHCHCH])(cyclo[CCHCH2CH2CHCH])*": 1, "Rh([CH3][CH]1[C]23[CH][CH][CH]12[CH]3)(chd)*": 1, "Rh(cyclo[C(CHCH3)CCHCHCH])(chd)* + H*": 1, "others": 1}, "formation_energy_eV": {"reaction": "Rh(solid) + 13 CH4(g) → Rh(cyclo[C(CHCH3)CHCHCHCH])(chd)* + 18 H2(g)", "rev-vdW-DF2": 10.59, "r²SCAN+rVV10": 11.69, "optB88-vdW": 10.59, "RPBE": 15.51, "range": "4.92 eV, 41% of their mean size (1.10 eV without RPBE)", "signs": "agree"}, "in_rev-vdW-DF2": {"bonded": "Rh to 3 Rh; C to 1 Rh (×7)", "bonds_to_the_slab_Å": {"Rh1–Rh(s)": [2.4, 2.65, 2.73], "C6–Rh(s)": [2.13], "C8–Rh(s)": [2.47], "C9–Rh(s)": [2.15], "C13–Rh(s)": [2.2], "C15–Rh(s)": [2.08], "C17–Rh(s)": [2.22], "C29–Rh(s)": [2.2]}, "own_bonds_Å": {"C2–C6": 1.51, "C6–C8": 1.45, "C8–C9": 1.46, "Rh1–C11": 2.04, "C9–C11": 1.5, "C11–C13": 1.5, "C8–C15": 1.47, "C13–C15": 1.49, "Rh1–C19": 2.1, "C17–C19": 1.46, "Rh1–C21": 2.18, "C19–C21": 1.42, "C21–C23": 1.51, "C23–C26": 1.53, "C17–C29": 1.43, "C26–C29": 1.51}, "bader_charge_e": -0.16, "bader_charges_e": {"Rh1": 0.26, "C2": 0.03, "C6": -0.06, "C8": -0.07, "C9": -0.09, "C11": -0.08, "C13": -0.09, "C15": -0.1, "C17": -0.08, "C19": -0.1, "C21": -0.09, "C23": 0.04, "C26": 0.05, "C29": -0.1}, "work_function_eV": {"clean": 5.42, "with_it": 4.22}, "d_band_centre_of_the_bonded_atoms_when_clean_eV": -1.77, "largest_move_of_a_slab_atom_Å": 0.38, "wavenumbers_cm-1": "69 70 74 89 114 142 152 167 182 207 207 226 242 254 306 316 364 370 390 404 454 483 501 524 555 568 605 634 696 746 768 786 800 817 834 859 861 864 871 896 900 911 927 936 944 954 970 994 1002 1013 1043 1052 1103 1119 1137 1147 1163 1205 1206 1241 1250 1266 1294 1321 1322 1342 1353 1379 1383 1384 1406 1406 1420 1435 2698 2860 2861 2866 2912 2937 2942 2966 2970 2998 3003 3011 3021 3037 3041 3048", "poses_and_their_eV_above_it_on_the_structures_mesh": [["Rh to 3 Rh; C to 1 Rh (×7)", 0.0], ["Rh to 3 Rh; C to 1 Rh (×6)", 0.14], ["Rh to 3 Rh; C to 1 Rh (×6)", 0.27], ["Rh to 3 Rh; C to 1 Rh (×6)", 0.38], ["Rh to 3 Rh; C to 1 Rh (×5)", 0.39]], "structure_Å": "Rh1 0.00 0.00 2.03; C2 3.08 -5.81 2.92; H3 3.06 -6.91 2.87; H4 3.11 -5.52 3.99; H5 4.03 -5.48 2.47; C6 1.87 -5.22 2.24; H7 0.93 -5.67 2.58; C8 1.79 -3.78 2.13; C9 0.59 -2.98 2.30; H10 -0.31 -3.43 2.73; C11 1.03 -1.61 2.76; H12 0.93 -1.47 3.86; C13 2.42 -1.48 2.23; H14 3.09 -0.74 2.68; C15 2.94 -2.86 2.06; H16 3.90 -3.14 2.53; C17 -1.91 2.13 2.51; H18 -1.61 3.18 2.47; C19 -1.09 1.25 3.33; H20 -0.29 1.73 3.91; C21 -1.49 -0.08 3.62; H22 -1.04 -0.57 4.48; C23 -2.87 -0.55 3.21; H24 -3.25 -1.29 3.93; H25 -2.82 -1.10 2.23; C26 -3.85 0.61 3.07; H27 -4.10 1.00 4.07; H28 -4.79 0.26 2.62; C29 -3.29 1.78 2.30; H30 -3.98 2.63 2.21; Rh(s) -0.92 -0.81 -0.04; Rh(s) 1.89 -0.77 0.22; Rh(s) 0.54 1.61 0.01; Rh(s) 1.84 -5.47 0.12; Rh(s) 0.45 -3.11 0.16; Rh(s) 3.22 -3.09 0.01; Rh(s) -2.23 1.58 0.38"}, "notes_on_the_results": {"doubts": ["It has a ring that lies on the slab, and holds its Rh by only one carbon, so it's well on the way to splitting."]}, "run_times": ["a search for a fragment's poses with the learned potential PET-MAD (130 atoms): 1,679 s on 16 vCPUs (AMD EPYC).", "relaxations with a learned potential, and not DFT (130 atoms): 41 s on one shared H100.", "rev-vdW-DF2 relaxation of a slab, 6 runs (100 to 130 atoms): 59 to 1,273 s each on 16 vCPUs (AMD EPYC, Intel Xeon).", "rev-vdW-DF2 single point on a slab, with a search for lower electronic states, 3 runs (100 to 130 atoms): 37 to 2,049 s each on 16 vCPUs (AMD EPYC, Intel Xeon).", "r²SCAN+rVV10 single point on a slab, with a search for lower electronic states, 2 runs (100 to 130 atoms): 352 to 401 s each on 16 vCPUs (AMD EPYC).", "optB88-vdW single point on a slab, with a search for lower electronic states, 2 runs (100 to 130 atoms): 75 to 152 s each on 16 vCPUs (AMD EPYC).", "RPBE single point on a slab, with a search for lower electronic states, 2 runs (100 to 130 atoms): 57 to 216 s each on 16 vCPUs (AMD EPYC, Intel Xeon).", "rev-vdW-DF2 force constants of an adsorbate by finite differences in the DFT code, 5 runs (130 atoms): 1,282 to 4,658 s each on 16 vCPUs (AMD EPYC, Intel Xeon)."]}